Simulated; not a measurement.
{"step": "CF3C(O)2CHC(CF3)O* → hfac* + O*", "abbreviations": {"hfac": "hexafluoroacetylacetonate, C5HO2F6"}, "face": "Ir(100)", "about": "Part of a network of reactions for the thermal atomic layer deposition of Ir on itself. The slab was cut from the crystal at rev-vdW-DF2's lattice (a = 3.859 Å), and is 7.7 Å thick, with its lowest 60% of atoms held. In rev-vdW-DF2 its surface energy is 22% above that of the lowest face that was tried, (111). In rev-vdW-DF2's tests of this slab with Cl, CO and an adatom, a finer k-mesh than the energies' moved an energy of adsorption by up to 0.009 eV (0.5%), a wider cell (where the site was the same) by 0.02 eV (0.9%), and more held layers by 0.06 eV (3.3%), where the percentages are of those energies' mean size. This face is as it was cut. A real clean Ir(100) takes on a denser, nearly hexagonal top layer, which many adsorbates undo, and which wasn't calculated.", "method": "Plane-wave PAW DFT in our DFT code. rev-vdW-DF2 made the structures and vibrations, from starts that learned potentials proposed, and r²SCAN+rVV10, optB88-vdW and RPBE are single points on those structures. optB88-vdW is close kin to rev-vdW-DF2, so their agreement shows little, and RPBE has no dispersion, so it binds large fragments too weakly. A star marks what is adsorbed. Each fragment is alone in its cell on a clean face, where a film that grows is crowded and rough. Energies are electronic, with no zero-point energy unless they say so. The slab is Ir125, with its lowest 75 atoms held, in a cell of 1.86 nm² by 25 Å, with a dipole correction. Its k-mesh is 2×2 shifted for structures and 3×3 shifted for energies, which are extrapolated from a Gaussian smearing of 0.2 eV. Each energy had a search for lower electronic states. rev-vdW-DF2's also tested for a magnet, and the other methods have spin only where it found one. Wavenumbers are with the slab held still, so by the reduced mass the stretch of a bond to one of its atoms is too low, by up to about half where that atom is much the lighter. Reactants and products are each at their lowest found, and apart, from runs that aren't among those timed here. Atoms count as bonded within 1.22 times the sum of their covalent radii plus 0.1 Å, and hollows of different stacking aren't told apart.", "search": "The learned potential PET-MAD began 18 scans and 40 guesses with the bonds half made, and refined the lowest, which it also tried at 24 other places. Another learned potential climbed from 32 copies of the lowest tops. DFT tried 3 of the lowest paths, and a lower one may exist. Moves between sites and conformers are taken to be faster than the step. One calculator jumped between all these structures, which is the likely cause of any warning on its trajectory's energy.", "known_errors": ["Against 15 barriers of small molecules on Ru, Rh, Ir and NiAl, derived from measurements (three are those of functionals that match molecular beams, one of them RPBE), the mean absolute error was 0.41 eV (46% of the mean size) in rev-vdW-DF2, 0.50 (55%) in r²SCAN+rVV10, 0.35 (39%) in optB88-vdW and 0.16 (18%) in RPBE. On average rev-vdW-DF2 put the 7 from the gas 0.56 eV (77%) too low, the 5 splittings on the surface 0.29 eV (31%) too low and the 3 recombinations 0.28 eV (22%) too high. In rev-vdW-DF2, 29 differences between them of over 0.2 eV (0.87 on average) were 58% off, and 86% had the right sign. So rev-vdW-DF2 missed our pass mark (0.2 eV and 25%, with differences under 50% off and 85% right in sign). RPBE met it. Trends between faces are barely tested. No measured case had a halogen, a precursor or a large ligand, or was on Mo or a silicide.", "A random 162 steps were searched again on PET-MAD alone, about three times as hard and from another seed. In rev-vdW-DF2 its top was over 0.1 eV lower (about 14% of a typical barrier) in 24, and that much higher in 11. Only 10 of the lower ones were converged saddles that lead to the products, and those were at most 0.5 eV lower.", "As a test of the program alone, VASP made r²SCAN+rVV10 single points on the same structures for 1099 steps of smaller fragments without spin. Its barriers differed from our DFT code's by a mean 0.004 eV (0.6% of their mean size), and by at most 0.03."], "outcome": "The top is a saddle that was converged on DFT's forces, with a negative curvature along its mode. DFT relaxations from its two sides gave the structures before and after it. Those could stop at 0.05 eV/Å, so either may be a shelf and no true minimum.", "top_above_the_reactants_eV": {"rev-vdW-DF2": 0.3, "r²SCAN+rVV10": 0.33, "optB88-vdW": 0.27, "RPBE": 0.35, "range": "0.08 eV, 26% of their mean size (0.06 eV without RPBE)"}, "reaction_energy_eV": {"rev-vdW-DF2": -0.6, "r²SCAN+rVV10": -0.59, "optB88-vdW": -0.61, "RPBE": -0.72, "range": "0.13 eV, 21% of their mean size (0.02 eV without RPBE)", "signs": "agree"}, "rates": {"about": "By transition-state theory, at kT/h over the highest in free energy of the top and the two sides, with no tunnelling, diffusion or count of equivalent paths. Where two fragments meet, a constant is per site, and is to be multiplied by both coverages. The adsorbate's atoms vibrate harmonically on a rigid slab, with imaginary modes and those under 50 cm⁻¹ raised to that, which understates the entropy of what is loosely bound.", "°C": [200, 300, 400], "forward": {"rev-vdW-DF2_zero_point_change_to_the_top_eV": -0.02, "rev-vdW-DF2_prefactor_over_the_top_at_300_°C_per_s": "1.6e+12", "log10_rate_constant_per_s": {"rev-vdW-DF2": [9.3, 9.8, 10.2], "r²SCAN+rVV10": [8.9, 9.5, 9.9], "optB88-vdW": [9.5, 10.0, 10.4], "RPBE": [8.7, 9.4, 9.8], "range": [0.8, 0.6, 0.6], "range_without_RPBE": [0.6, 0.5, 0.5]}}, "backward": {"rev-vdW-DF2_zero_point_change_to_the_top_eV": 0.0, "rev-vdW-DF2_prefactor_over_the_top_at_300_°C_per_s": "3.1e+11", "log10_rate_constant_per_s": {"rev-vdW-DF2": [2.0, 3.6, 4.8], "r²SCAN+rVV10": [1.7, 3.4, 4.6], "optB88-vdW": [2.1, 3.7, 4.8], "RPBE": [0.1, 2.1, 3.5], "range": [2.0, 1.6, 1.3], "range_without_RPBE": [0.4, 0.3, 0.2]}}}, "in_rev-vdW-DF2": {"apart": {"CF3C(O)2CHC(CF3)O*": "O to 2 Ir (×2); C to 1 Ir (×2); O to 1 Ir", "O*": "O to 2 Ir", "hfac*": "O to 1 Ir (×2); C to 1 Ir (×2); C to 2 Ir"}, "along_the_path": {"before": {"eV_against_the_top_on_the_structures_mesh": -0.18, "parting_C5–O7_Å": 1.48, "bonded": "O to 2 Ir (×2); C to 1 Ir (×2); O to 1 Ir"}, "top": {"eV_against_the_top_on_the_structures_mesh": 0.0, "parting_C5–O7_Å": 2.0, "bonded": "O to 2 Ir (×2); C to 1 Ir (×2); O to 1 Ir"}, "after": {"eV_against_the_top_on_the_structures_mesh": -0.12, "parting_C5–O7_Å": 2.79, "bonded": "O to 2 Ir (×2); C to 1 Ir (×2); O to 1 Ir"}}, "at_the_top": {"bonds_to_the_slab_Å": {"O1–Ir(s)": [2.13, 2.13], "C2–Ir(s)": [2.14], "C3–Ir(s)": [2.13], "O6–Ir(s)": [2.03], "O7–Ir(s)": [1.95, 2.03]}, "own_bonds_Å": {"O1–C2": 1.42, "C2–C3": 1.53, "C3–C5": 1.52, "C5–O6": 1.28, "C5–C8": 1.57, "C8–F9": 1.35, "C8–F10": 1.34, "C8–F11": 1.35, "C2–C12": 1.56, "C12–F13": 1.34, "C12–F14": 1.36, "C12–F15": 1.35}, "bader_charge_e": -1.6, "bader_charges_e": {"O1": -0.92, "C2": 0.4, "C3": -0.1, "C5": 0.89, "O6": -1.04, "O7": -0.76, "C8": 1.8, "F9": -0.62, "F10": -0.61, "F11": -0.61, "C12": 1.77, "F13": -0.63, "F14": -0.64, "F15": -0.61}, "work_function_eV": {"clean": 5.81, "with_it": 5.99}, "d_band_centre_of_the_bonded_atoms_when_clean_eV": -2.03, "largest_move_of_a_slab_atom_Å": 0.25, "wavenumbers_cm-1": "125i 58 68 80 85 115 151 159 168 208 215 240 277 314 365 375 391 446 465 492 494 508 517 536 552 582 625 654 688 697 764 798 938 941 1004 1020 1076 1102 1127 1140 1155 1174 1203 1372 2913", "structure_Å": "O1 0.00 0.00 1.57; C2 0.42 -1.32 1.91; C3 -0.75 -2.29 2.04; H4 -1.56 -1.88 2.67; C5 -0.47 -3.72 2.50; O6 -1.07 -4.73 2.02; O7 1.26 -3.81 1.50; C8 -0.13 -4.04 4.00; F9 -0.19 -2.94 4.77; F10 1.07 -4.62 4.14; F11 -1.06 -4.90 4.49; C12 1.37 -1.05 3.12; F13 2.02 -2.16 3.53; F14 2.32 -0.13 2.82; F15 0.66 -0.55 4.15; Ir(s) -1.46 0.37 0.06; Ir(s) 1.41 0.44 0.03; Ir(s) 1.36 -2.23 0.22; Ir(s) -1.43 -2.34 0.02; Ir(s) -1.44 -5.07 0.05; Ir(s) 1.37 -5.14 0.08"}}, "notes": ["Whatever has over nine atoms other than H is in a wider cell than the rest. Each energy is taken against its own cell's clean slab."], "run_times": ["a search for a fragment's poses with the learned potential PET-MAD (140 atoms): 1,343 s on 16 vCPUs (AMD EPYC).", "a search for a step's saddles with the learned potential PET-MAD (140 atoms): 1,841 s on 16 vCPUs (Intel Xeon).", "rev-vdW-DF2 search for a saddle and its ends in our DFT code, with the learned potential PET-MAD choosing the steps (140 atoms): 2,235 s on 16 vCPUs (AMD EPYC).", "rev-vdW-DF2 relaxation of a slab in our DFT code (125 atoms): 186 s on 16 vCPUs (Intel Xeon).", "a run of our DFT code that needed more memory, 2 runs (125 to 140 atoms): 289 to 450 s each on 16 vCPUs (AMD EPYC, Intel Xeon).", "rev-vdW-DF2 single point on a slab in our DFT code, with a search for lower electronic states, 2 runs (125 to 140 atoms): 510 to 863 s each on 32 vCPUs (AMD EPYC, Intel Xeon).", "r²SCAN+rVV10 single point on a slab in our DFT code, with a search for lower electronic states, 2 runs (125 to 140 atoms): 405 to 850 s each on 16 vCPUs (AMD EPYC, Intel Xeon).", "optB88-vdW single point on a slab in our DFT code, with a search for lower electronic states, 2 runs (125 to 140 atoms): 155 to 245 s each on 16 vCPUs (AMD EPYC).", "RPBE single point on a slab in our DFT code, with a search for lower electronic states, 2 runs (125 to 140 atoms): 231 to 439 s each on 16 vCPUs (Intel Xeon).", "rev-vdW-DF2 single point on a slab in our DFT code, with a search for lower electronic states (125 atoms): 291 s on 16 vCPUs (Intel Xeon).", "searches for saddles and their ends with a learned potential, and not DFT (140 atoms): 15 s on one shared H100.", "rev-vdW-DF2 force constants of an adsorbate by finite differences in our DFT code, 3 runs (140 atoms): 1,613 to 3,482 s each on 16 vCPUs (Intel Xeon)."]}